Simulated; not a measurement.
{"formula": "Cs2Pb2Cl5F", "space_group": "Amm2", "property": "refractive index and optical absorption", "method": {"name": "r²SCAN with spin–orbit coupling, by independent particles, with the shift that would give HSE06's gap without the coupling, and without excitons, local fields or phonons", "program": "dft", "known_error": "In our tests it missed 15 measured gaps of compounds of Tl, Pb or Bi by 0.4 eV on average, mostly too low, and eight refractive indices were 4% too high."}, "notes": ["Each transition is smeared by 0.1 eV, which limits how well an onset is placed.", "In our tests on five halides of Tl or Pb, HSE06's gap with the coupling was 0.4 to 1.0 eV narrower than the measured one.", "The remaining notes are on the crystal's structure and ground state.", "Without spin–orbit coupling, the gap in r²SCAN+rVV10 of a halide of Tl or Pb is typically about 10% too narrow.", "With spin–orbit coupling a gap in r²SCAN+rVV10 is usually too narrow, so it needn't be nearer the real one than the gap without."], "caution": "The crystal's structure or ground state is in some doubt; see the notes after the results.", "values": {"refractive_index_at_long_wavelengths": 1.95, "electronic_permittivity": 3.79, "refractive_index_at_589_nm": 2.11, "refractive_index_at_589_nm_by_polarisation": {"along a": 2.22, "along b": 1.93, "along c": 2.15}, "birefringence_at_long_wavelengths": 0.174, "birefringence_at_589_nm": 0.287, "abbe_number": null, "onset_of_direct_absorption_at_1_per_μm_eV": 2.24, "onset_above_band_gap_eV": 0.08, "onset_of_direct_absorption_at_10_per_μm_eV": 3.41, "direct_absorption_at_589_nm_per_μm": 0, "efficiency_of_an_ideal_solar_cell_0.5_μm_thick_by_direct_absorption_percent": 16.8}, "structure": {"cell": {"a": 5.68, "b": 10.015, "c": 11.196}, "sites": [["Cs", "2a", 0, 0, 0], ["Cs", "2a", 0, 0, 0.4422], ["Pb", "4e", 0.5, 0.2154, 0.6921], ["Cl", "2b", 0.5, 0, 0.2362], ["Cl", "4d", 0, 0.216, 0.7072], ["Cl", "4e", 0.5, 0.2024, 0.9538], ["F", "2b", 0.5, 0, 0.6076]], "relaxed_in": "r²SCAN+rVV10", "starting_structure": "a calculated one, made by putting other elements into a structure from the Materials Project or the Crystallography Open Database and relaxing it with the learned potential PET-OMat"}, "ground_state": {"method": "r²SCAN+rVV10", "program": "dft", "energy_above_hull_meV_per_atom": 35, "magnetic_order": "none"}, "notes_on_the_results": {"notes": ["Every transition is moved up by 0.38 eV, which without the coupling would make the least direct gap 3.27 eV, as in HSE06. The coupling narrows r²SCAN's least direct gap by 1.11 eV, to 1.78 eV, which the shift makes 2.16 eV. The band gap is taken as 2.16 eV too, since the change in r²SCAN's would leave the one in HSE06 at 2.20 eV, above that direct gap.", "Some polarisation reaches 1 per μm at 2.21 eV, and at 2.40 eV all of them do, a spread of 0.20 eV. By axis, it is first reached at 2.21 eV along a, 2.40 eV along b and 2.24 eV along c.", "Up to 9 eV, the mean ε₂, smoothed by 0.1 eV, has peaks of 3.0 at 4.6 eV and 2.9 at 5.2 eV.", "The mean index rises by 0.1104 from 656 to 486 nm, for an Abbe number of 10.0, which doesn't count, since the crystal absorbs at or near those wavelengths.", "Sunlight (AM1.5G) offers 11.4 mA/cm² above the band gap of 2.16 eV, of which a film 500 nm thick on a mirror, with no reflection at its front, absorbs 9.8. With only the radiative loss of a perfect absorber with that gap, a film's efficiency would be 16.8%.", "Without the coupling, by the same functional and shift, absorption would reach 1 per μm at 3.30 eV, which is 0.10 eV above its band gap of 3.20 eV; the spread between polarisations would be 0.17 eV; the index at 589 nm would be 1.97; the Abbe number would be 14.5; a film's efficiency would be 2.1%.", "The remaining notes are on the crystal's structure and ground state.", "The crystal's relaxation moved far from the starting structure."]}, "run_times": {"this_property": ["r²SCAN single point, 2 runs (10 atoms): 10 s (32 k-points) and 19 s (120 k-points) on 4 vCPUs (Intel Xeon).", "r²SCAN single point with band energies, 2 runs (10 atoms, 32 k-points): 13 s (bands at 53 k-points) and 21 s (bands at 30 k-points) on 4 vCPUs.", "HSE06 single point with band energies (10 atoms, 36 k-points, bands at 5 k-points): 27 s on 16 vCPUs (Intel Xeon).", "r²SCAN+SOC single point with band energies (10 atoms, 32 k-points, with a search for the band edges over many further k-points): 40 s on 16 vCPUs (Intel Xeon).", "r²SCAN+SOC single point with independent-particle optics (10 atoms, 90 k-points, 2,430-point k-mesh for the optics, 200 bands): 13 min on 16 vCPUs (Intel Xeon).", "r²SCAN single point with independent-particle optics (10 atoms, 90 k-points, 2,430-point k-mesh for the optics, 100 bands): 94 s on 16 vCPUs (Intel Xeon).", "r²SCAN single point with independent-particle optics (10 atoms, 54 k-points, 100 bands, k·p interpolation between the k-points): 27 s on 4 vCPUs (AMD EPYC).", "Together these used 4.2 vCPU-hours."]}}